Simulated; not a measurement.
{"formula": "Y2NiSi2", "space_group": "C2/m", "property": "band gap", "method": {"name": "HSE06, without phonons or spin–orbit coupling", "program": "dft", "known_error": "In our tests HSE06 closed several narrow gaps, of up to 0.3 eV, and an optical one of 0.75 eV. A zero can also be false where the real crystal has a lower symmetry."}, "notes": ["The remaining notes are on the crystal's structure and ground state.", "r²SCAN can give a metal moments that are too large, or that the real one lacks, and can choose the wrong order."], "caution": "The crystal's structure or ground state is in some doubt; see the notes after the results.", "values": {"band_gap_eV": 0.0, "sizes_of_the_largest_moments_within_atomic_spheres_μB": {"Y": 0.16}}, "structure": {"cell": {"a": 10.292, "b": 4.164, "c": 10.05, "beta": 118.63}, "sites": [["Y", "4i", 0.0057, 0, 0.3286], ["Y", "4i", 0.1896, 0, 0.1043], ["Ni", "4i", 0.273, 0, 0.6424], ["Si", "4i", 0.3488, 0, 0.4383], ["Si", "4i", 0.4952, 0, 0.1219]], "relaxed_in": "r²SCAN", "starting_structure": "a calculated one from the Alexandria database"}, "ground_state": {"method": "r²SCAN", "program": "dft", "energy_above_hull_meV_per_atom": 21, "band_gap_eV": 0.0, "magnetic_order": "ferromagnetic", "kind_of_order_is_decided_in_this_method": false}, "notes_on_the_results": {"notes": ["Neither spin has a gap at the Fermi level in HSE06.", "The remaining notes are on the crystal's structure and ground state.", "The magnetic order is undecided, since the lowest states are too close to rank with confidence."]}, "run_times": {"this_property": ["HSE06 single point with band energies (10 atoms, 100 k-points, bands at 14 k-points, spin-polarised): 79 s on 16 vCPUs (AMD EPYC)."]}}